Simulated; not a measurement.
{"formula": "Na2MgGeBr6", "space_group": "R3", "property": "refractive index and optical absorption", "method": {"name": "r²SCAN+rVV10 by independent particles, moved to HSE06's gap, without excitons, local fields, phonons or spin–orbit coupling", "program": "dft", "known_error": "In our tests on 54 crystals with direct gaps over 1.2 eV, it missed the refractive index measured below the gap by 3% on average, while Abbe numbers were about a quarter too high, and absorption near the edge was often only half the measured."}, "notes": ["The onsets share the error of HSE06's gap. In our tests on 31 oxides and halides of Zn, Cd, Ga, In, Ge, Sn or Sb, HSE06's gap was nearly always narrower than the measured one, by 0.55 eV on average.", "Coordinates of k are in the reciprocal axes of the conventional cell.", "The remaining notes are on the crystal's structure and ground state.", "The gap of a halide in r²SCAN+rVV10 is typically 25 to 35% too narrow, by our tests."], "structure": {"cell": {"a": 7.103, "c": 18.95}, "sites": [["Na", "3a", 0, 0, 0], ["Na", "3a", 0, 0, 0.4944], ["Mg", "3a", 0, 0, 0.6949], ["Ge", "3a", 0, 0, 0.1968], ["Br", "9b", 0.002, 0.3695, 0.4339], ["Br", "9b", 0.0449, 0.695, 0.2709]], "relaxed_in": "r²SCAN+rVV10", "starting_structure": "a calculated one from the Alexandria database"}, "values": {"refractive_index_at_long_wavelengths": 1.99, "electronic_permittivity": 3.97, "refractive_index_at_589_nm": 2.07, "birefringence_at_long_wavelengths": 0.002, "birefringence_at_589_nm": 0.0, "abbe_number": 16, "onset_of_direct_absorption_at_1_per_μm_eV": 4.13, "onset_above_band_gap_eV": 0.19, "onset_of_direct_absorption_at_10_per_μm_eV": 4.17, "direct_absorption_at_589_nm_per_μm": 0, "efficiency_of_an_ideal_solar_cell_0.5_μm_thick_by_direct_absorption_percent": 0.0}, "ground_state": {"method": "r²SCAN+rVV10", "program": "dft", "energy_above_hull_meV_per_atom": 44, "magnetic_order": "none"}, "notes_on_the_results": {"notes": ["Every transition is moved up by 0.50 eV, which makes the least direct gap 4.13 eV, as in HSE06. The band gap in HSE06 is 3.94 eV, and without phonons nothing is absorbed between the two.", "The transition across r²SCAN+rVV10's least direct gap, at the zone-boundary point k = (0.5, 0, 0.5), is allowed: its Kane energy 2|p|²/m is 1.65 eV, as a mean over polarisations (2.1 across c and 0.64 along c).", "Up to 11 eV, the mean ε₂, smoothed by 0.1 eV, has peaks of 5.6 at 4.8 eV, 5.4 at 6.0 eV and 5.4 at 9.5 eV."]}, "run_times": {"this_property": ["HSE06 single point with band energies (10 atoms, 25 k-points, bands at 4 k-points): 22 s on 16 vCPUs (Intel Xeon).", "r²SCAN+rVV10 single point with independent-particle optics (10 atoms, 4×4×4 k-mesh, 92 bands, k·p interpolation between the k-points): 56 s on 4 vCPUs (Intel Xeon).", "r²SCAN+rVV10 single point with independent-particle optics (10 atoms, 4×4×4 k-mesh, 1 k-point for the optics, 25 empty bands): 45 s on 4 vCPUs (Intel Xeon).", "Together these used 13 vCPU-minutes."]}}